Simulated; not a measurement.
{"formula": "Li2TlVSe4", "space_group": "I-42m", "property": "electric field gradients and quadrupole couplings", "method": {"name": "r²SCAN+rVV10", "program": "dft", "known_error": "In our tests on 74 crystals, 83 quadrupole couplings of various elements lay typically 10% from the measured ones, and within 25% four times in five, though small ones can be far off."}, "notes": ["The gradients are for atoms at rest. Vzz is the tensor's principal value of largest size. A coupling is the size of eQVzz/h, for the isotope's tabulated quadrupole moment Q (Stone, IAEA, INDC(NDS)-0833, 2021).", "Spin–orbit coupling is left out, which can move the gradients at and beside Tl. In our tests it moved some heavy elements' by next to nothing, and Bi's in Bi₂Se₃ by over half.", "We haven't compared a gradient at Tl with measurement, so the known error doesn't cover it.", "The remaining notes are on the crystal's structure and ground state.", "Without spin–orbit coupling, a narrow gap in r²SCAN+rVV10 of a compound of Sb, Te, Hg or Tl can be too wide as well as too narrow."], "values": {"sites": {"Li": {"Vzz_1e21_V_per_m2": 0.145, "asymmetry": 0.0, "isotope": "7Li", "quadrupole_coupling_size_MHz": 0.14, "highest_NQR_line_MHz": 0.07}, "Tl": {"Vzz_1e21_V_per_m2": 3.02, "asymmetry": 0.0}, "V": {"Vzz_1e21_V_per_m2": -1.79, "asymmetry": 0.0, "Vzz_axis": "along c", "isotope": "51V", "quadrupole_coupling_size_MHz": 2.26, "highest_NQR_line_MHz": 0.483}, "Se": {"Vzz_1e21_V_per_m2": -4.23, "asymmetry": 0.33}}}, "structure": {"cell": {"a": 6.881, "c": 8.407}, "sites": [["Li", "4d", 0, 0.5, 0.25], ["Tl", "2a", 0, 0, 0], ["V", "2b", 0, 0, 0.5], ["Se", "8i", 0.1905, 0.1905, 0.3425]], "relaxed_in": "r²SCAN+rVV10", "starting_structure": "a calculated one from the Alexandria database"}, "ground_state": {"method": "r²SCAN+rVV10", "program": "dft", "energy_above_hull_meV_per_atom": 62, "magnetic_order": "none"}, "notes_on_the_results": {"notes": ["By Löwdin's projections, V's d orbitals hold 3.70 electrons, and dxy + dx²−y² − (dxz + dyz)/2 − dz² is −0.09, with z along the axis of Vzz. These counts move charge from anions to cations, so they compare only between sites with like neighbours, and to about 0.03 electron. A positive imbalance makes Vzz more positive, but uneven p orbitals, which aren't counted, often outweigh it."]}, "run_times": {"this_property": ["r²SCAN+rVV10 single point with electric field gradients (8 atoms, 192 k-points): 27 s on 4 vCPUs (Intel Xeon).", "r²SCAN+rVV10 single point (8 atoms, 192 k-points): 33 s on 4 vCPUs (Intel Xeon).", "Together these used 4.0 vCPU-minutes."]}}